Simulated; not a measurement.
{"title": "The binding of Zr–O pairs in Cu", "host": {"structure": "face-centred cubic", "space_group": "Fm-3m (225)", "sites_in_the_supercell": 108, "its_shortest_side_Å": 10.7}, "method": "Plane-wave PAW DFT in VASP 6.6.1, at 0 K and with no zero-point energy, in one periodic supercell of the ideal crystal. The learned potential PET-MAD proposed starts, and r²SCAN relaxed them. PBEsol and RPBE are single points on those structures, scaled to each one's own volume, and might themselves prefer others. All three share r²SCAN's corrections for a denser k-mesh and for elastic images. Relaxations were at a fixed lattice, at 420 eV on a 2×2×2 shifted mesh. The pairs' began shaken, and any symmetry that they nearly ended with was then made exact. The guests' values are from final single points at 500 eV, on a 4×4×4 shifted mesh, with Gaussian smearing of 0.2 eV extrapolated to none. The denser mesh is 6×6×6 shifted, with r²SCAN's density held, so VASP warns of its stress and forces, which aren't used. The potential relaxed 33 placings of the pair, and r²SCAN 3 of those: the nearest few, and the potential's lowest. So a lower form, or a bound one further apart, can have been missed. Of the forms that the potential's lowest led to, 1 lay over 0.12 eV above r²SCAN's lowest at the relaxations' settings, and went no further. Sites are compared without the correction for images, with a replaced atom going to the bulk. No run with a guest had spin.", "definitions": "A binding energy is the total energy of the two lone guests' cells, less that of the pair's cell and the perfect one, so it's positive where they attract. It's corrected for each cell's elastic energy with its periodic images, by point dipoles in an anisotropic continuum, from r²SCAN's stresses and stiffness in all three methods. Each guest is on the site that r²SCAN found lowest for it alone, of those listed as tried, and may shift in a pair. Only the lowest place of each sort is given, and another, such as a second kind of void, can lie within 0.03 eV. The host lacks only the atoms that the guests replace. No further vacancy, antisite or third guest takes part, and nothing precipitates, though any of those may lie far lower. Spins are collinear, with no spin–orbit coupling. A relaxation volume is that by which the free crystal would swell, and a moment is that in the atom's own sphere. A guest's neighbours are the host's atoms up to 0.35 Å beyond its nearest. A lone guest's offset of under 0.1 Å from its site may only be left from a shaken start.", "lab_check": "Pairs of a substitutional and an interstitial guest missed our mark against measurements. For O with Ti, V and Ta in Nb, r²SCAN binds too weakly by 0.19, 0.14 and 0.24 eV (27, 25 and 80%), so its mean error is 37% of their mean binding, where the mark was 30%. The signs and the order are right. Those measurements (Lauf and Altstetter, Acta Metall. 27, 1979) rest on a model of trapping in alloys of a few per cent. No other host, and no interstitial but O, was checked.", "known_errors": "The cell's size is probably the largest error. Going from 108 to 256 atoms moved r²SCAN's binding energy of the closest pair by 0.004 eV (2%) for Al–Al in Cu and 0.005 (10%) for Cu–Cu in Al, but by 0.08 (48%) for Ti–O in Al, whose greatest fell by 0.06 (60%). So one of under about 0.1 eV may be the cell's, even where the methods agree. Relaxing at the coarser settings can leave 0.02 eV, which is 20% of a weak binding of 0.1 eV. In five cases, denser meshes moved r²SCAN's by up to 0.024 eV (at most 14% of a case's largest), and the other two methods', with the shared correction, by up to 0.04 (at most 42%). In two, a higher cutoff with harder datasets moved them by up to 0.008 eV (5%). Those tests moved a lone guest's relaxation volume by up to 1.3 Å³ (20%). A harder search with the same potential, from another seed, found no lower pair in 6 of 6 cases. All these tests were in Al or Cu, but for one of the self-consistent mesh in Mo. Halving the smearing moves a binding energy by 0.005 eV on average (5% of a weak one), and by up to 0.025. No second code has repeated these values.", "host's_volume_per_atom_Å³": {"r²SCAN": 11.39, "PBEsol": 11.31, "RPBE": 12.41}, "lone_guests_in_r²SCAN": {"Zr": {"site": "in place of Cu", "neighbours_Å": "12 Cu at 2.63", "off_its_site_Å": 0.0, "Bader_charge": 1.51, "relaxation_volume_Å³": 11.6, "principal_elastic_dipoles_eV": [11.8, 11.8, 11.8]}, "O": {"site": "between the sites", "other_sites_tried_eV_above_it": {"off-centre in a vacancy of Cu": 0.25}, "neighbours_Å": "6 Cu at 1.97", "Bader_charge": -1.14, "relaxation_volume_Å³": 11.6, "principal_elastic_dipoles_eV": [11.8, 11.8, 11.8]}}, "pairs": [{"distance_Å": 1.97, "binding_energy_eV": {"r²SCAN": 1.16, "PBEsol": 1.131, "RPBE": 1.167}, "of_which_the_corrections_eV": {"for_images": 0.066, "to_the_densest_mesh": -0.031}, "r²SCAN": {"shared_neighbours": 4, "host's_largest_move_Å": 0.24, "Zr": {"neighbours_Å": "4 Cu at 2.60, 4 Cu at 2.66, 4 Cu at 2.81", "off_its_site_Å": 0.12, "Bader_charge": 1.68}, "O": {"neighbours_Å": "1 Cu at 1.95, 4 Cu at 2.02", "Bader_charge": -1.2}}}, {"distance_Å": 4.14, "binding_energy_eV": {"r²SCAN": 0.049, "PBEsol": 0.04, "RPBE": 0.062}, "of_which_the_corrections_eV": {"for_images": 0.054, "to_the_densest_mesh": -0.023}, "r²SCAN": {"shared_neighbours": 1, "host's_largest_move_Å": 0.24, "Zr": {"neighbours_Å": "1 Cu at 2.58, 1 Cu at 2.61, 2 Cu at 2.62, 3 Cu at 2.63, 1 Cu at 2.64, 4 Cu at 2.65", "off_its_site_Å": 0.04, "Bader_charge": 1.51}, "O": {"neighbours_Å": "1 Cu at 1.93, 1 Cu at 1.96, 3 Cu at 1.97, 1 Cu at 1.98", "Bader_charge": -1.15}}}], "greatest_binding_energy_of_these_eV": {"r²SCAN": 1.16, "PBEsol": 1.131, "RPBE": 1.167}, "the_methods'_agreement": {"the_closest_form": "attracts in r²SCAN, PBEsol and RPBE", "each_method's_lowest_form": "attracts in r²SCAN, PBEsol and RPBE", "methods_that_prefer_another_form_than_r²SCAN's_by_over_0.02_eV": "none"}, "pairing_constant": {"about": "The number of pairs over the product of the lone guests' numbers, all three counted per host atom, in a dilute solution at equilibrium. It's summed over the listed forms that bind, each by its number of orientations, and has no vibrational or magnetic entropy, so it's good only to an order of magnitude at best. It's less sure where a lone guest rattles on its site, as F does in Cu, whose 24 orientations could as well count as one. The guests may not move fast enough to reach it.", "log10_at_100_°C": {"r²SCAN": 16.4, "PBEsol": 16.1, "RPBE": 16.5}, "log10_at_400_°C": {"r²SCAN": 9.5, "PBEsol": 9.2, "RPBE": 9.5}}, "atoms_near_r²SCAN's_lowest_pair_Å": "Zr 0.00 0.00 0.00; O 0.00 0.00 1.97; Cu 0.00 0.00 3.92; Cu 2.02 0.00 1.95; Cu -2.02 0.00 1.95; Cu 0.00 2.02 1.95; Cu 0.00 -2.02 1.95; Cu 1.91 0.00 -1.77; Cu -1.91 0.00 -1.77; Cu 0.00 1.91 -1.77; Cu 0.00 -1.91 -1.77; Cu 1.88 1.88 0.08; Cu -1.88 1.88 0.08; Cu 1.88 -1.88 0.08; Cu -1.88 -1.88 0.08; Cu 1.82 1.82 3.73; Cu -1.82 1.82 3.73; Cu 1.82 -1.82 3.73; Cu -1.82 -1.82 3.73", "run_times": ["a reference's energy against its size, by r²SCAN in VASP (1 atoms): 138 s on 32 vCPUs (AMD EPYC).", "a reference's energy against its size, by PBEsol in VASP (1 atoms): 50 s on 32 vCPUs (AMD EPYC).", "a reference's energy against its size, by RPBE in VASP (1 atoms): 55 s on 32 vCPUs (AMD EPYC).", "a relaxation by r²SCAN at the quick settings, in VASP, 9 runs (108 to 109 atoms): 539 to 2,564 s each on 32 vCPUs (AMD EPYC, Intel Xeon).", "the strained host, for its stiffness, by r²SCAN in VASP, 6 runs (1 atoms): 391 to 592 s each on 32 vCPUs (AMD EPYC).", "tests of the perfect cell for a distortion and a moment, by r²SCAN in VASP (108 atoms): 4,659 s on 32 vCPUs (AMD EPYC).", "a single point by r²SCAN at the final settings, and on a denser mesh with its density held, in VASP, 6 runs (108 to 109 atoms): 1,173 to 8,344 s each on 32 vCPUs (AMD EPYC, Intel Xeon).", "a search with the learned potential PET-MAD, 6 runs: 36 to 164 s each on 8 vCPUs (AMD EPYC, Intel Xeon).", "a single point by PBEsol at the final settings, in VASP, 5 runs (108 to 109 atoms): 366 to 1,794 s each on 32 vCPUs (AMD EPYC).", "a single point by RPBE at the final settings, in VASP, 5 runs (108 to 109 atoms): 449 to 2,119 s each on 32 vCPUs (AMD EPYC)."]}